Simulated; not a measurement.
{"formula": "TiIrTe4", "space_group": "P2/m", "property": "optical response and colour of a metal", "method": {"name": "r²SCAN+rVV10", "program": "dft", "known_error": "In our tests on 21 metals, its reflectance near 633 nm missed the measured one by 4 percentage points in the median, but by 19 to 28 in copper, TiN and AuAl₂, and in an earlier test by 38 in VN."}, "notes": ["The spectrum is that of independent particles, without local fields or spin–orbit coupling. The free electrons' damping isn't calculated, but taken as 0.1 eV. The transitions between bands are smeared by 0.1 eV, and their lifetimes, which would smooth peaks and dips, are left out.", "A reflectance is a flat surface's at normal incidence, and the colour is that of its mirror reflection in daylight. They and ε are means over polarisations. The film is free-standing and has that mean ε, and the sunlight is AM1.5G. The sphere is far smaller than the wavelength, and a value for a range is a mean over photon energy.", "Local fields would change ε most for light polarised perpendicular to its layers.", "The lowest plasmon is taken as the first energy at which ε₁ rises through zero with an ε₂ under 2, or under 5 if that zero is sharp. The strongest peak of energy loss can lie far higher. Over 8 eV ε₁ often grazes zero, so the plasmon can be many eV wide, and another zero could have counted. Its energy hasn't been tested against measurement."], "values": {"unscreened_plasma_energy_of_free_electrons_eV": 2.57, "least_unscreened_plasma_energy_over_polarisations_eV": 1.24, "polarisation_of_plasmon_and_onset": "in the direction in which the crystal conducts best", "lowest_plasmon_eV": 18.33, "interband_onset_eV": null, "reflectance_percent": {"450 nm": 42, "550 nm": 42, "633 nm": 44, "650 nm": 43}, "permittivity_at_633_nm": {"ε1": 7.6, "ε2": 15}, "interband_ε2": {"0.5 eV": 9.6, "0.75 eV": 16, "1 eV": 12, "1.25 eV": 12, "1.5 eV": 14, "2 eV": 15, "3 eV": 12, "5 eV": 7.0}, "colour_CIELAB": {"L*": 71, "a*": 3, "b*": 1, "C*": 3}, "sunlight_absorbed_by_an_opaque_piece_percent": 57, "daylight_through_a_10_nm_film_percent": 33, "width_of_hyperbolic_range_eV": 0.23, "absorption_of_a_small_sphere_in_water_um2_per_um3": {"400 to 700 nm": 13, "700 to 1350 nm": 4.9}, "mean_interband_ε2_from_800_to_2500_nm": 13}, "structure": {"cell": {"a": 6.243, "b": 3.827, "c": 6.732, "beta": 92.06}, "sites": [["Ti", "1a", 0, 0, 0], ["Ir", "1e", 0.5, 0.5, 0], ["Te", "2m", 0.3424, 0, 0.7587], ["Te", "2n", 0.1748, 0.5, 0.2544]], "relaxed_in": "r²SCAN+rVV10", "starting_structure": "a calculated one from the Alexandria database"}, "ground_state": {"method": "r²SCAN+rVV10", "program": "dft", "energy_above_hull_meV_per_atom": 98, "magnetic_order": "none"}, "notes_on_the_results": {"notes": ["The free electrons' plasma energy is 2.57 eV (3.8 along b, 2.0 at 8° from a and 1.2 nearly perpendicular to the ab plane). The plasmon is given for light polarised in the direction in which the crystal conducts best. That polarisation's ε₁ first rises through zero at 1.00 eV, but with an ε₂ of 12 that is too damped to count as a plasmon. The lowest zero that is sharp, or has little loss, is the plasmon at 18.33 eV.", "Up to 8 eV, the mean ε₂ of the transitions between bands has local peaks of 16 at 0.7 eV and 16 at 1.8 eV. For light polarised in the direction in which the crystal conducts best, the ε₂ of the transitions between bands is already over 1 at 0.3 eV, the lowest energy that is looked at, so no onset is given. A clear window, in which it stays under 1 just above the plasmon, is looked for only where the plasmon lies under 5 eV.", "At 633 nm, by axis, ε is 5.8 + 16i along b, 5.9 + 20i at 13° from a and 11 + 9.2i at 11° from c. Depending on the polarisation, the reflectance runs from 34 to 51%, a contrast of 17 points.", "The absorption of a small sphere of it in water has no strong, clear peak between 0.5 and 5 eV, but rises to 62 μm² per μm³ by 5 eV. The sphere's plasmon needs ε₁ near −3.5 and a small ε₂.", "From 0.37 eV to 0.60 eV the crystal is hyperbolic: ε₁ is negative for one polarisation and positive for another, and in both larger in size than ε₂. The loss matters least at 0.47 eV, where ε is −47 + 23i along b and 25 + 12i at 18° from a. Its lower end is set by the positive ε₁, and just beyond it ε is 10 + 11i at 37° from a. Its upper end is set by the negative ε₁, and just beyond it ε is −19 + 20i along b."]}, "run_times": {"this_property": ["r²SCAN+rVV10 single point with independent-particle optics (6 atoms, 400 k-points, 200-point k-mesh for the optics, 102 bands, k·p interpolation between the k-points): 67 s on 4 vCPUs (AMD EPYC)."]}}